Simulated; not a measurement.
{"formula": "Rb2NbCl4F2", "space_group": "C2/m", "property": "band gap", "method": {"name": "HSE06, without phonons or spin–orbit coupling", "program": "dft", "known_error": "In our one test on a magnet of a 4d or 5d metal HSE06's gap was about 2 eV wider than the measured one, and in 44 magnetic insulators of 3d metals it missed by 0.7 eV on average."}, "notes": ["Whether the gap is direct is judged in the zone of the magnetic cell, which is twice as large as the crystal's primitive cell and folds its bands.", "Excitations within a partly filled d shell can absorb light far below this gap.", "An atomic sphere holds only a third to three quarters of a 4d or 5d ion's spin.", "The remaining notes are on the crystal's structure and ground state.", "r²SCAN+rVV10 can choose the wrong magnetic order, or give one to a crystal that really has none."], "values": {"band_gap_eV": 2.57, "gap_type": "direct", "least_direct_gap_eV": 2.57, "sizes_of_the_largest_moments_within_atomic_spheres_μB": {"Nb": 0.42}}, "structure": {"cell": {"a": 8.945, "b": 10.079, "c": 6.751, "beta": 131.69}, "sites": [["Rb", "4g", 0, 0.2819, 0], ["Nb", "2c", 0, 0, 0.5], ["Cl", "4h", 0, 0.2439, 0.5], ["Cl", "4i", 0.1932, 0, 0.9791], ["F", "4i", 0.2502, 0, 0.5831]], "relaxed_in": "r²SCAN+rVV10", "starting_structure": "a calculated one, made by putting other elements into a structure from the Materials Project or the Crystallography Open Database and relaxing it with the learned potential PET-OMat"}, "ground_state": {"method": "r²SCAN+rVV10", "program": "dft", "energy_above_hull_meV_per_atom": 0, "band_gap_eV": 1.29, "magnetic_order": "antiferromagnetic"}, "run_times": {"this_property": ["HSE06 single point with band energies (18 atoms, 16 k-points, bands at 4 k-points, spin-polarised): 35 s on 16 vCPUs (Intel Xeon)."]}}